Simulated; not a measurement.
{"property": "capture of carriers at a defect's level", "host": "monoclinic HfO₂", "formula": "HfO2", "space_group": "P2_1/c", "defect": "S on a site of O next to Sr on a site of Hf", "symbol": "S_O–Sr_Hf", "level": "(-1/-2)", "lies_on": "site 2 of O's 2 kinds (3 Hf at a mean 2.08 Å in the crystal)", "series": ["Capture at the levels of S_O–Sr_Hf in monoclinic HfO₂", "Capture at the (-1/-2) level of S_O in monoclinic HfO₂, alone and with a neighbouring defect", "Capture at the (-1/-2) level of Sr_Hf in monoclinic HfO₂, alone and with a neighbouring defect"], "method": "Every value is calculated by DFT, and not measured, in our plane-wave PAW DFT code. Each is under its method's name: the screened hybrid HSE06; DD-r²SCAN, which is r²SCAN with a share of 1/ε∞ = 0.22 of unscreened exact exchange; the middle-range hybrid HISS; or plain r²SCAN, whose gap is too narrow. The cell has 144 sites, on r²SCAN's lattice, with one mean-value k-point and smooth cutoffs centred on 510 eV (HSE06 and HISS) and 540 eV (DD-r²SCAN and r²SCAN). Each charge's start came from a search of many sites, shapes and spins in r²SCAN and HSE06, on an earlier build. HSE06 relaxed those starts. To find two states that a downhill path joins, one charge's structure is then given the other charge and relaxed. Each method relaxed both states at those spins, and followed each along the line through the minima, with closed shells kept unpolarised. Lower electronic states were searched for at both minima's structures, and not at the other points. The points take a looser SCF tolerance than the default, which moved a test's energy by under 0.2 meV. Where the carrier leaves its orbital on the defect, the difference of the two curves is extended as a straight line. Levels have Kumagai and Oba's correction (Phys. Rev. B 89, 195205), and count from that method's own band edges. The ions beyond the cell are added, as a second vibration that a point charge displaces, to the relaxation energies, Huang–Rhys factors, light, barriers and cross-sections. Cross-sections follow Alkauskas, Yan and Van de Walle (Phys. Rev. B 90, 075202), on each method's anharmonic curves. All take HSE06's electron–phonon coupling with the bands within 26 meV of the edge, uncorrected for the cell's charge, and a point charge's Sommerfeld factor at HSE06's harmonic mean mass. That analysis is by our own code. There is no spin–orbit coupling, dispersion term, vibrational entropy or narrowing of the gap by vibrations.", "lab_check": {"result": "This kind missed most of the marks that were set before it was compared with measurements. Only its levels passed. The figures are HSE06's, mostly for Si, Ge and GaN, and no gate oxide or silicon nitride was checked.", "levels": "Passed in HSE06 and DD-r²SCAN, and missed in the other two. 55 of 57 were found, and missed by 0.13 eV on average (10% of the gap), and by up to 0.67. DD-r²SCAN's missed by 0.13, HISS's by 0.18 and r²SCAN's by 0.28. Differences within a host missed by 0.14 eV, which is 90% of their mean size, though those over 0.2 eV had the right sign in 93% of pairs. The only three in oxides (Ga₂O₃ and ZnO) were all about 0.4 eV too shallow (34 to 71% of their depth). HSE06's gaps of GaN and AlN are 8% too narrow, and the other hybrids' 5 to 16% too wide. Oxides' gaps may be further off.", "relaxation_energies": "Missed. 20 were too large by 0.17 eV on average (53% of the measured mean), as an offset and not a factor, and the other hybrids' were larger still. In GaN about 0.07 eV of that comes from how the measured ones are defined. Changes within a host were good to 28%, and those over 0.1 eV had the right sign in 96% of pairs. Ten phonon energies were 37% too low, largely as they leave out the ions beyond the cell.", "light": "Missed. All 16 energies were too low, by 0.45 eV on average (17%; DD-r²SCAN's missed by 12% and HISS's by 11%) and by up to 1.3 in ZnO, though changes over 0.2 eV within a host all had the right sign. Ten widths in GaN were within 11% on average, but their order was unreliable.", "cross_sections": "Missed badly. 30 of 44 got a value. The 16 that release under three times their relaxation energy were off by a median factor of 10, and by up to 10⁵. The other 14 were off by a median factor of about 6,000, and by up to 10¹⁰ or more, nearly all too low, as were all 7 at attractive centres.", "barriers": "Missed. The cross-sections' own had a value for only 11, which missed by 0.02 eV on average, or as much as their size. Of the 16 classical barriers on the curves, 8 were under 0.1 eV, and the rest were 0.12 to 2.3 eV. So a high barrier or a small cross-section here doesn't show that the real capture is slow."}, "known_error": "A random sample, of 69 levels of 25 defects, was repeated in HSE06 in a cell about twice as large, at one k-point. In gaps over 2 eV the levels moved by 0.3% of the gap on average, the relaxation energies by 1.5% of their mean and the barriers by 5% of theirs. In narrower gaps those were 1.3%, 7% and 27%, the last mostly in a few cases. Cross-sections typically moved under twofold, but at worst by over 10⁵ (in Ge). By the later, fuller set of those repeats, about one in nine distances between the minima, and one in seven Huang–Rhys factors, moved by 10% or more. Searching 26 crossings in all coordinates changed their barriers by about 20% of their mean, and lowered 5 by over 0.1 eV. In a small cell, VASP's HSE06 repeated 172 sums of the two relaxation energies to 0.3% of their mean in the wider gaps, and to 0.5% in the narrower. In one more it ended in another electronic state, and was 55% higher. A barrier that rests on an extended curve is rough. Searching 61 defects again, with three times the random moves, found a lower state at 7 of their 183 stable charges (4%).", "definitions": "Q is the mass-weighted distance along the straight line from the higher charge's minimum (x = 0) to the lower's (x = 1). A charge's relaxation energy is its energy at the other's structure above its own minimum. Its phonon energy is from the cell's curvature along Q about that minimum, and its Huang–Rhys factor counts the phonons in its relaxation. A barrier on the curves is the least classical energy at which the two states meet, with the carrier at its band's edge. Tunnelling or a crossing off the line can make a real activation energy far lower, and a repulsive centre's field adds to it. Marcus's is (released − λ)²/4λ, for the mean relaxation energy λ, where the two are within twofold. A capture is inverted if it releases more than the final charge's relaxation energy. Light's energies are vertical ones, between the level and that band's edge. They're given where they lie in the gap and both charges keep the carrier on the defect, and don't show that it glows. A width is at half height, for a Gaussian. It takes one vibration along the line for all those in the cell, and so is narrower than they would give wherever soft and stiff ones both take part. A cross-section is for direct capture by many phonons alone, into one final structure, and is the coefficient over √(3kT/m), with the density-of-states mass. It leaves out capture through excited or hydrogen-like states, other vibrations, Auger capture and light, so a real one can be far larger. The carrier is taken to be in its band, though many oxides trap holes by themselves. A host's atom between the sites, with an empty site beside it, has sometimes just swung aside by about 1 Å, with its bonds whole. A small v is a vacancy.", "notes_with_values_in_HSE06_unless_they_name_another_method": ["In this host HSE06 traps a hole with no defect, about 0.11 eV from its band's edge. So a defect binds one only by as much as its level is deeper than that.", "Some of these results are doubtful; see the notes after them."], "band_gap_eV": {"HSE06": 5.72, "DD-r²SCAN": 6.58, "HISS": 6.58, "r²SCAN": 4.59}, "level_above_valence_band_eV": {"HSE06": 2.27, "DD-r²SCAN": 2.7, "HISS": 2.8, "r²SCAN": 1.57}, "distance_between_the_minima_u½Å": {"HSE06": 2.87, "DD-r²SCAN": 2.85, "HISS": 2.82, "r²SCAN": 2.69}, "longest_move_of_an_atom_Å": {"HSE06": 0.27, "DD-r²SCAN": 0.28, "HISS": 0.28, "r²SCAN": 0.24}, "part_of_each_relaxation_energy_from_ions_beyond_the_cell_eV": 0.28, "states": [{"charge": -1, "net_spin_μB": 1, "structure_in_HSE06": "One S lies between the sites, with 8 O at 2.34 to 3.01 Å, 3 Hf at 2.44 to 2.73 Å and 1 Sr at 2.92 Å. One Sr lies on a 7-fold site of Hf, with 6 O at 2.27 to 2.47 Å and 1 S at 2.92 Å. A 3-fold site of O is empty, 1.07 Å from the S and 2.18 Å from the Sr. Those two atoms are 2.92 Å apart. Only an atom's twelve nearest neighbours are counted, and others may be as near as the last.", "relaxation_energy_eV": {"HSE06": 1.04, "DD-r²SCAN": 1.07, "HISS": 1.12, "r²SCAN": 0.91}, "phonon_energy_meV": {"HSE06": 30, "DD-r²SCAN": 31, "HISS": 32, "r²SCAN": 29}, "Huang_Rhys_factor": {"HSE06": 29.0, "DD-r²SCAN": 29.0, "HISS": 30.0, "r²SCAN": 25.0}}, {"charge": -2, "net_spin_μB": 0, "structure_in_HSE06": "One S lies 0.94 Å from a 3-fold site of O, with 3 Hf at 2.39 to 2.79 Å, 7 O at 2.64 to 2.99 Å and 1 Sr at 2.77 Å. One Sr lies on a 7-fold site of Hf, with 6 O at 2.28 to 2.51 Å and 1 S at 2.77 Å. Those two atoms are 2.77 Å apart.", "relaxation_energy_eV": {"HSE06": 1.33, "DD-r²SCAN": 1.37, "HISS": 1.42, "r²SCAN": 1.17}, "phonon_energy_meV": {"HSE06": 31, "DD-r²SCAN": 32, "HISS": 33, "r²SCAN": 31}, "Huang_Rhys_factor": {"HSE06": 37.0, "DD-r²SCAN": 37.0, "HISS": 38.0, "r²SCAN": 32.0}}], "electron_capture": {"reaction": "S_O–Sr_Hf(-1) + e⁻ → S_O–Sr_Hf(-2)", "centre": "repulsive", "energy_released_eV": {"HSE06": 3.45, "DD-r²SCAN": 3.88, "HISS": 3.78, "r²SCAN": 3.02}, "barrier_rests_on_an_extended_curve_in": "DD-r²SCAN", "Marcus's_barrier_eV": {"HSE06": 1.08, "DD-r²SCAN": 1.45, "HISS": 1.24, "r²SCAN": 0.94}, "emitted_light_eV": {"HSE06": 2.12, "DD-r²SCAN": 2.51, "HISS": 2.36, "r²SCAN": 1.85}, "its_width_at_0_K_eV": {"HSE06": 0.59, "DD-r²SCAN": 0.61, "HISS": 0.62, "r²SCAN": 0.56}, "absorbed_light_that_frees_the_carrier_eV": {"HSE06": 4.49, "DD-r²SCAN": 4.95, "HISS": 4.89, "r²SCAN": 3.93}, "direct_multiphonon_cross_section_at_300_K_cm²": {"HSE06": "under 1e-24", "DD-r²SCAN": "under 1e-24", "HISS": "under 1e-24", "r²SCAN": 6.5e-24}, "in_HSE06": {"coupling_eV_per_u½Å": 0.0075, "coupling_taken_at": "S_O–Sr_Hf(-2)", "Sommerfeld_factor_at_300_K": 0.009}}, "hole_capture": {"reaction": "S_O–Sr_Hf(-2) + h⁺ → S_O–Sr_Hf(-1)", "centre": "attractive", "energy_released_eV": {"HSE06": 2.27, "DD-r²SCAN": 2.7, "HISS": 2.8, "r²SCAN": 1.57}, "Marcus's_barrier_eV": {"HSE06": 0.25, "DD-r²SCAN": 0.45, "HISS": 0.46, "r²SCAN": 0.07}, "emitted_light_eV": {"HSE06": 1.23, "DD-r²SCAN": 1.63, "HISS": 1.68, "r²SCAN": 0.66}, "its_width_at_0_K_eV": {"HSE06": 0.47, "DD-r²SCAN": 0.48, "HISS": 0.49, "r²SCAN": 0.45}, "absorbed_light_that_frees_the_carrier_eV": {"HSE06": 3.6, "DD-r²SCAN": 4.07, "HISS": 4.22, "r²SCAN": 2.74}, "doubts_on_the_cross_section": "An attractive centre often captures much faster through its hydrogen-like states.", "direct_multiphonon_cross_section_at_300_K_cm²": {"HSE06": 4e-19, "DD-r²SCAN": 5.1e-22, "HISS": 3.8e-22, "r²SCAN": 3.8e-16}, "its_range_among_the_hybrids_in_decades": 3.0, "in_HSE06": {"coupling_eV_per_u½Å": 0.004, "coupling_taken_at": "S_O–Sr_Hf(-1)", "Sommerfeld_factor_at_300_K": 30.0, "coefficient_at_300_K_cm³_per_s": 2.6e-12, "cross_section_cm²": {"150 K": 1.9e-19, "450 K": 1.3e-18}, "its_activation_energy_near_300_K_eV": 0.06}}, "agreement_between_methods": {"the_level_lies": {"in the gap's lower half": "HSE06, DD-r²SCAN, HISS and r²SCAN"}, "the_lower_barrier_on_the_curves_is": {"the hole's": "HSE06 and r²SCAN", "the electron's": "DD-r²SCAN and HISS"}, "the_electron's_capture_is": {"inverted": "HSE06, DD-r²SCAN, HISS and r²SCAN"}, "the_hole's_capture_is": {"inverted": "HSE06, DD-r²SCAN, HISS and r²SCAN"}, "range_of_λ_among_the_hybrids_as_percent_of_its_mean": 6}, "atoms_in_HSE06": {"orbital_that_takes_the_carrier": "By Löwdin's projections at x = 0.5 and one k-point, which can make like atoms differ, it has 56% on S1 (mostly p) and 19% on O4 (mostly p), and 2% on the half of the atoms that is furthest from the defect.", "bonds_and_near_distances_that_change_most_Å_from_-1_to_-2": ["S1–O4 2.34 → 2.73", "S1–Sr1 2.921 → 2.766", "Hf4–S1 3.268 → 3.160", "Hf5–S1 3.428 → 3.515", "O11–Hf3 2.227 → 2.310", "Hf5–O10 2.128 → 2.194", "Hf2–S1 2.486 → 2.423"], "columns": "atom | place at x = 0, in Å from the defect's middle | move to x = 1, in Å | moments at x = 0 and 1, in μB | Bader charges likewise", "nearest_atoms": ["S1 | 0.07 0.04 1.27 | -0.04 0.01 -0.17 | 0.51 0.00 | -0.78 -1.21", "Sr1 | -0.39 0.34 -1.60 | -0.01 0.01 -0.01 | 0.03 0.00 | 1.58 1.56", "O1 | 0.77 -1.47 -2.29 | 0.00 0.01 -0.01 | 0.00 0.00 | -1.35 -1.35", "O2 | 1.61 1.36 -1.18 | 0.02 -0.01 -0.04 | 0.01 0.00 | -1.35 -1.35", "O3 | -1.19 1.88 -3.13 | -0.01 0.01 -0.02 | 0.00 0.00 | -1.40 -1.40", "Hf1 | -1.07 -2.11 1.08 | 0.02 0.03 0.04 | 0.03 0.00 | 2.66 2.65", "O4 | -0.23 -1.44 3.06 | -0.11 -0.15 0.20 | 0.27 0.00 | -1.23 -1.36", "Hf2 | 2.34 0.83 0.62 | -0.07 -0.01 0.00 | 0.02 0.00 | 2.67 2.66", "O5 | -1.64 1.95 -0.30 | -0.04 0.05 -0.04 | 0.02 0.00 | -1.39 -1.39", "O6 | -1.65 -0.87 -3.32 | -0.01 0.00 -0.01 | 0.00 0.00 | -1.40 -1.41", "O7 | -2.11 -1.02 -0.45 | -0.04 -0.01 -0.01 | 0.00 0.00 | -1.41 -1.40", "O8 | 1.03 2.41 1.23 | 0.04 0.06 0.00 | 0.04 0.00 | -1.34 -1.36", "Hf3 | -1.29 0.28 3.62 | 0.06 -0.06 -0.03 | 0.00 0.00 | 2.75 2.74", "O9 | 0.84 -2.92 1.25 | -0.01 -0.01 0.04 | 0.00 0.00 | -1.38 -1.38", "Hf4 | -3.06 0.67 0.62 | 0.04 -0.01 -0.02 | 0.00 0.00 | 2.77 2.77", "Hf5 | 1.62 -2.34 3.19 | -0.08 0.02 0.02 | 0.01 0.00 | 2.77 2.76", "O10 | 3.16 -3.42 2.21 | -0.01 0.01 0.01 | 0.00 0.00 | -1.41 -1.42", "O11 | -2.37 1.80 4.85 | 0.00 0.01 -0.01 | 0.00 0.00 | -1.41 -1.41", "O12 | 0.45 -3.88 3.88 | 0.04 -0.09 -0.01 | 0.01 0.00 | -1.36 -1.36"]}, "curves_in_HSE06": {"columns": "x | Q in u½Å | the cell's energy in eV above its own minimum, of S_O–Sr_Hf(-1) | of S_O–Sr_Hf(-2). Brackets mark a point that the curve leaves out, as one charge's electrons are changing their state there or before it, and a dash one that wasn't obtained.", "points": ["-1.55 | -4.45 | 2.566 | (6.562)", "-1.16 | -3.33 | 1.410 | (5.095)", "-0.79 | -2.26 | 0.620 | 3.517", "-0.41 | -1.18 | 0.159 | 2.148", "0.00 | 0.00 | 0.000 | 1.048", "0.25 | 0.72 | 0.053 | 0.578", "0.50 | 1.43 | 0.204 | 0.252", "0.75 | 2.15 | 0.443 | 0.062", "1.00 | 2.87 | 0.761 | 0.000", "1.37 | 3.94 | 1.369 | 0.133", "1.80 | 5.16 | 2.236 | 0.592", "2.23 | 6.41 | (3.269) | 1.396", "2.69 | 7.73 | – | 2.600"]}, "host_crystal": {"primitive_cell_Å": ["5.1136 0.0000 -0.0068", "0.0000 5.1816 0.0000", "-0.8647 0.0000 5.2237"], "supercell_matrix": [[-1, 2, -1], [1, 2, 1], [2, -1, -1]], "nearest_image_Å": 12.4, "means_over_directions_in_r²SCAN": {"optical_permittivity": 4.55, "static_permittivity": 17.6, "mean_longitudinal_optical_phonon_meV": 83}, "masses_of_one_band_and_valley_in_HSE06": {"electron": {"density_of_states": 1.6, "harmonic_mean": 1.3}, "hole": {"density_of_states": 3.1, "harmonic_mean": 2.7}}}, "notes_on_the_results": {"notes_with_values_in_HSE06_unless_they_name_another_method": ["In S_O–Sr_Hf(-1), S has left its site.", "S_O–Sr_Hf(-1) is never the lowest charge (a negative U), by at least 0.36 eV: 0 and -2 are equal at 2.63 eV from the valence band's edge."]}, "run_times": ["HSE06 relaxation and search for lower electronic states in our DFT code, 3 runs (144 atoms): 31 to 37 s each on one H100.", "HSE06 in our DFT code: both charges' relaxations, the points of both curves, and the searches for lower electronic states (144 atoms): 247 s on one H100.", "HSE06 relaxation of the perfect supercell, and band edges in the primitive cell, in our DFT code (144 atoms): 19 s on one H200.", "HSE06 electron–phonon couplings with the band edges in our DFT code (144 atoms): 158 s on one H100.", "DD-r²SCAN in our DFT code: both charges' relaxations, the points of both curves, and the searches for lower electronic states (144 atoms): 344 s on one H100.", "DD-r²SCAN relaxation of the perfect supercell, and band edges in the primitive cell, in our DFT code (144 atoms): 17 s on one H200.", "HISS in our DFT code: both charges' relaxations, the points of both curves, and the searches for lower electronic states (144 atoms): 359 s on one H100.", "HISS relaxation of the perfect supercell, and band edges in the primitive cell, in our DFT code (144 atoms): 49 s on one H200.", "r²SCAN in our DFT code: both charges' relaxations, the points of both curves, and the searches for lower electronic states (144 atoms): 1,412 s on 32 vCPUs (AMD EPYC 9755).", "r²SCAN relaxation of the perfect supercell, and band edges in the primitive cell, in our DFT code (144 atoms): 20 s on 32 vCPUs (AMD EPYC)."]}